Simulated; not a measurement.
{"formula": "La2PdGa3Ge4", "space_group": "P-4m2", "property": "electric field gradients and quadrupole couplings", "method": {"name": "r²SCAN", "program": "our DFT code", "known_error": "In our tests on 74 crystals, 83 quadrupole couplings of various elements lay typically 10% from the measured ones, and within 25% four times in five, though small ones can be far off."}, "notes": ["The gradients are for atoms at rest. Vzz is the tensor's principal value of largest size. A coupling is the size of eQVzz/h, for the isotope's tabulated quadrupole moment Q (Stone, IAEA, INDC(NDS)-0833, 2021). A site's number counts its element's sites in the structure's order.", "The gradient at Pd is what is left of large parts that cancel. In our repeats of gradients over 0.3 × 10²¹ V/m² that passed our other checks, our DFT code's and VASP's sizes differed by over a quarter at 3 of 36 sites of Pd and 12 of 55 of Pt."], "caution": "Some of these results are doubtful; see the notes after them.", "structure": {"cell": {"a": 4.62, "c": 9.65}, "sites": [["La", "2g", 0, 0.5, 0.2426], ["Pd", "1a", 0, 0, 0], ["Ga", "1b", 0.5, 0.5, 0], ["Ga", "2g", 0, 0.5, 0.6193], ["Ge", "1c", 0.5, 0.5, 0.5], ["Ge", "1d", 0, 0, 0.5], ["Ge", "2g", 0, 0.5, 0.8757]], "relaxed_in": "r²SCAN", "starting_structure": "a calculated one from the Alexandria database"}, "values": {"sites": {"La": {"Vzz_1e21_V_per_m2": 3.08, "asymmetry": 0.25, "isotope": "139La", "quadrupole_coupling_size_MHz": 15.3, "highest_NQR_line_MHz": 3.27}, "Pd": {"Vzz_1e21_V_per_m2": -2.31, "asymmetry": 0.0, "isotope": "105Pd", "quadrupole_coupling_size_MHz": 36.9, "highest_NQR_line_MHz": 11.1}, "Ga1": {"Vzz_1e21_V_per_m2": -8.39, "asymmetry": 0.0, "Vzz_axis": "along c", "isotope": "69Ga", "quadrupole_coupling_size_MHz": 34.7, "highest_NQR_line_MHz": 17.4}, "Ga2": {"Vzz_1e21_V_per_m2": -2.47, "asymmetry": 0.21, "Vzz_axis": "along c (towards a neighbouring Ge)", "isotope": "69Ga", "quadrupole_coupling_size_MHz": 10.2, "highest_NQR_line_MHz": 5.15}, "Ge1": {"Vzz_1e21_V_per_m2": -9.62, "asymmetry": 0.0, "isotope": "73Ge", "quadrupole_coupling_size_MHz": 45.6, "highest_NQR_line_MHz": 7.6}, "Ge2": {"Vzz_1e21_V_per_m2": -10.2, "asymmetry": 0.0, "isotope": "73Ge", "quadrupole_coupling_size_MHz": 48.3, "highest_NQR_line_MHz": 8.05}, "Ge3": {"Vzz_1e21_V_per_m2": -6.99, "asymmetry": 0.84, "isotope": "73Ge", "quadrupole_coupling_size_MHz": 33.1, "highest_NQR_line_MHz": 5.19}}}, "ground_state": {"method": "r²SCAN", "program": "our DFT code", "energy_above_hull_meV_per_atom": 108, "magnetic_order": "none"}, "notes_on_the_results": {"notes": ["By Löwdin's projections, Ga1's p orbital along the axis of Vzz holds 0.80 electrons, and the two across it 0.64 each on average; Ga2's p orbital along the axis of Vzz holds 0.75 electrons, and the two across it 0.71 each on average. These counts move charge from anions to cations, so they compare only between sites with like neighbours, and to about 0.03 electron. In our tests an imbalance of under 0.2 electron followed the gradient poorly.", "At La, Pd, Ge1, Ge2 and Ge3, a coarser mesh of k-points may change the gradient by up to a quarter, or by 0.04 × 10²¹ V/m² where it is small.", "Where the asymmetry is near 1, Vzz's sign and axis say little."]}, "run_times": {"this_property": ["Our DFT code, r²SCAN single point with electric field gradients, 2 runs (10 atoms): 16 s (968 k-points) and 30 s (1,960 k-points) on 16 vCPUs.", "Our DFT code, r²SCAN single point (10 atoms, 432 k-points): 90 s on 4 vCPUs (Intel Xeon).", "Together these used 18 vCPU-minutes."]}}